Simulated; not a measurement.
{"material": "amorphous SiO₂/largely crystalline HfO₂ with an oxide layer of 75% La and 25% Sn", "family": "dipole layers between amorphous silica and largely crystalline hafnia", "design": {"dopant": "Sn", "codopant": "La", "share": 75}, "added_cations_1e14_per_cm2": {"La": 5.44, "Sn": 1.81}, "method": "Learned potentials made this structure. NEP89 quenched the two films, and PET-MAD relaxed them, and then, with every mass set to 25 u, melted the middle of the stack at 5000 K, held it at 3200 K for 4.5 ps, cooled it to 1400 K in 9 ps and then to 100 K, and relaxed it. r²SCAN at 500 eV (PAW, Γ point, dipole correction) then relaxed it for up to 12 steps, towards 0.12 eV/Å. Atoms tagged 0 stayed where the potentials put them, and those tagged 2 moved as one body. The undoped stacks' and crystalline oxides' values were calculated beforehand in the DFT code, with the same PAW files. A threshold shift is the vacuum step of a blank, which is the same stack with a layer of HfO₂, less this stack's.", "check_against_measurements": "This method missed its check: for six elements, differences between mean shifts were 0.32 V off, where 0.25 was allowed and predicting no change gives 0.44. That supports a large change's direction, and not its size. The other quantities are unchecked. No measured shift was compared for Sn.", "limits": "There is no silicon channel, gate metal or fixed charge, and the layer was put at the interface by hand. The potentials have no explicit long-range electrostatics. PET-MAD's energies favour large dipoles more than r²SCAN's do, so it probably exaggerates differences between layers. The slab's free faces can set its gap. The melt's height is fixed by an assumed volume for each oxide, which the added thickness mostly repeats.", "note": "This is one small glass. Its step scatters from glass to glass by 0.6 to 1.2 V, depending on the layer, so only the mean of many is a prediction. A state's shares are as the DFT code divides it among the atoms, and another division would give other shares.", "zero_of_the_shifts": "The blank only adds HfO₂ to HfO₂, which should shift nothing, yet its vacuum step lies 0.26 ± 0.05 V from that of the stack with no layer, for an unknown cause. So the zero of these shifts is unsure by about that much, and those from the blank were mostly more negative than the measured ones.", "threshold_shift_of_all_cells_V": {"mean": -0.511, "standard_error": 0.065, "cells": 123, "mean_from_the_stack_with_no_layer": -0.237}, "r2SCAN": {"vacuum_step_hafnia_less_silica_eV": -1.414, "slab_gap_eV": 2.806, "highest_filled_state_shares": {"O": 0.94, "Si": 0.01, "Hf": 0.02, "La": 0.02, "Sn": 0.01}, "lowest_empty_state_shares": {"O": 0.52, "Si": 0.02, "Hf": 0.06, "La": 0.02, "Sn": 0.38}, "threshold_shift_V": -0.427, "largest_force_left_eV_per_angstrom": 0.796, "dopants": {"La": {"effective_coordination_number": 5.83, "oxygen_bond_angstrom": 2.464, "share_of_its_oxygens_on_Si": 0.5, "share_of_its_oxygens_on_Hf": 0.46}, "Sn": {"effective_coordination_number": 3.95, "oxygen_bond_angstrom": 1.992, "share_of_its_oxygens_on_Si": 0.25, "share_of_its_oxygens_on_Hf": 0.5}}, "Si_O_Si_bridges": 41, "oxygens_on_one_Si": 14, "O_O_bonds": 0}, "structure_from_the_learned_potentials": {"cell_angstrom": [10.5, 10.5, 30.0], "elements": "O Si O Si O O Si Si O Si O Si O O O O Si O O O O Si Si O O O Si O O O O O Si O O O O Si O O O O Si O O Si Si Si O O O Si O O Si O O O O O O Si Si O O O O O Si Si Si Si O Hf O O Hf O O O Hf Hf O O O Hf O Hf O Hf O O Hf O O O O Hf O O O O O Hf Hf O O Hf Hf O O Hf Hf O Hf O O Hf O O O O O O O O Hf O Hf O Hf O O O O O O Hf O O O Hf Hf Hf O O La O Sn O La O O La La O O Sn O La La O O O O", "tags": "001110000111110001010111100110010101011101101011111100110110000000000011112222222112121111212222121111112121222222222121111222211122121211112111111111111111111111111", "positions_angstrom": [[10.264, 2.8, 5.652], [2.263, 7.018, 7.196], [4.83, 4.273, 13.559], [7.957, 8.672, 11.706], [3.303, 7.23, 11.253], [3.798, 2.827, 8.441], [10.419, 5.594, 7.691], [8.931, 3.667, 6.16], [3.517, 6.931, 6.193], [1.647, 9.472, 13.972], [5.775, 1.37, 10.622], [3.161, 3.081, 9.978], [8.62, 1.219, 12.419], [4.544, 9.501, 10.785], [2.628, 7.058, 8.776], [5.298, 7.05, 8.017], [6.586, 6.3, 8.609], [8.465, 9.261, 13.129], [7.691, 7.498, 8.674], [8.745, 5.893, 10.475], [1.378, 5.684, 7.013], [9.237, 0.135, 13.529], [6.656, 7.198, 17.106], [9.047, 2.654, 10.171], [0.01, 0.738, 10.757], [4.754, 1.205, 6.5], [3.985, 2.627, 6.836], [7.048, 9.624, 10.821], [0.366, 10.494, 13.383], [5.816, 10.239, 8.47], [1.142, 0.468, 6.282], [1.008, 8.011, 14.04], [9.658, 3.0, 8.722], [3.052, 9.3, 13.077], [2.437, 2.69, 6.288], [3.784, 3.126, 11.541], [10.167, 6.987, 8.468], [7.322, 5.802, 11.25], [2.72, 4.675, 9.915], [9.029, 0.798, 14.993], [7.506, 3.908, 5.374], [1.979, 9.585, 10.883], [5.76, 10.361, 10.13], [3.308, 9.922, 7.592], [0.062, 2.924, 12.493], [5.055, 7.336, 6.43], [1.374, 0.302, 10.047], [9.062, 7.234, 9.588], [6.202, 5.744, 10.081], [7.272, 4.588, 12.243], [9.244, 8.367, 10.728], [3.39, 3.66, 13.16], [1.452, 8.335, 6.688], [1.031, 9.946, 8.688], [2.381, 6.29, 10.212], [2.277, 1.683, 10.048], [5.306, 8.948, 6.206], [0.933, 6.359, 10.864], [7.23, 7.233, 12.1], [5.923, 6.235, 5.564], [10.247, 4.506, 8.874], [1.723, 9.815, 7.267], [6.281, 4.722, 6.135], [6.855, 5.044, 7.625], [4.933, 3.802, 6.207], [8.547, 2.899, 7.543], [9.44, 5.187, 6.47], [0.447, 2.175, 8.137], [0.943, 2.064, 6.567], [4.836, 10.209, 7.164], [3.261, 8.856, 11.514], [9.776, 1.982, 11.488], [3.122, 2.301, 14.049], [9.578, 5.968, 16.696], [0.648, 6.327, 24.563], [0.642, 8.768, 24.624], [9.397, 2.38, 24.201], [2.393, 6.376, 22.604], [4.143, 6.325, 24.561], [2.394, 1.128, 22.62], [2.393, 7.622, 24.193], [7.608, 3.664, 19.135], [5.949, 2.399, 18.687], [9.394, 9.101, 22.811], [5.848, 7.499, 18.536], [5.896, 2.38, 24.202], [4.108, 10.388, 20.979], [5.857, 1.163, 20.353], [2.0, 2.971, 19.438], [2.516, 6.436, 20.439], [5.891, 6.38, 22.603], [0.677, 5.58, 20.922], [0.646, 4.963, 23.086], [2.394, 3.846, 22.804], [7.645, 8.768, 24.626], [0.645, 3.525, 24.62], [7.626, 10.322, 20.985], [9.394, 7.624, 24.194], [2.955, 5.581, 18.642], [7.964, 8.183, 17.321], [7.69, 5.051, 20.914], [5.89, 4.858, 19.038], [5.975, 0.83, 15.735], [9.334, 6.358, 20.408], [4.144, 10.215, 23.102], [9.269, 5.225, 18.707], [9.397, 6.376, 22.607], [9.253, 1.097, 20.494], [7.646, 10.216, 23.104], [5.896, 3.851, 22.807], [7.646, 1.083, 24.579], [2.395, 2.378, 24.202], [0.644, 10.215, 23.103], [9.398, 3.846, 22.802], [7.648, 4.962, 23.083], [0.648, 1.081, 24.579], [4.142, 8.767, 24.622], [4.106, 3.748, 18.97], [4.146, 1.081, 24.578], [4.326, 7.61, 20.634], [4.116, 5.11, 20.978], [2.074, 8.232, 19.739], [4.22, 2.402, 20.552], [5.896, 9.105, 22.814], [7.648, 3.525, 24.617], [5.895, 1.132, 22.62], [5.894, 7.623, 24.193], [9.705, 8.071, 19.513], [7.755, 9.008, 19.199], [5.881, 10.085, 19.014], [4.144, 4.962, 23.085], [2.393, 9.101, 22.811], [7.518, 2.325, 20.658], [9.395, 1.127, 22.621], [9.709, 2.824, 19.659], [7.643, 6.328, 24.557], [0.788, 1.664, 17.051], [2.513, 1.256, 20.446], [2.013, 10.356, 15.273], [0.662, 0.339, 20.863], [4.144, 3.524, 24.618], [0.437, 3.203, 18.131], [4.063, 9.001, 19.194], [5.878, 6.331, 20.417], [5.767, 7.298, 15.788], [7.257, 3.229, 14.597], [6.709, 5.544, 14.54], [9.127, 5.969, 14.745], [2.739, 6.647, 16.658], [8.462, 2.849, 17.403], [0.911, 2.341, 14.753], [3.636, 3.02, 17.23], [7.422, 5.738, 16.896], [3.839, 0.943, 16.437], [0.371, 6.065, 13.049], [3.292, 8.534, 17.403], [7.518, 7.543, 20.579], [7.567, 1.877, 15.972], [0.327, 4.392, 16.482], [6.2, 2.529, 12.541], [0.737, 9.337, 18.137], [0.585, 7.246, 17.031], [9.084, 0.027, 18.81], [2.865, 0.237, 18.754], [2.106, 4.596, 13.388]]}, "structure_after_r2SCAN": {"cell_angstrom": [10.5, 10.5, 30.0], "elements": "O Si O Si O O Si Si O Si O Si O O O O Si O O O O Si Si O O O Si O O O O O Si O O O O Si O O O O Si O O Si Si Si O O O Si O O Si O O O O O O Si Si O O O O O Si Si Si Si O Hf O O Hf O O O Hf Hf O O O Hf O Hf O Hf O O Hf O O O O Hf O O O O O Hf Hf O O Hf Hf O O Hf Hf O Hf O O Hf O O O O O O O O Hf O Hf O Hf O O O O O O Hf O O O Hf Hf Hf O O La O Sn O La O O La La O O Sn O La La O O O O", "tags": "001110000111110001010111100110010101011101101011111100110110000000000011112222222112121111212222121111112121222222222121111222211122121211112111111111111111111111111", "positions_angstrom": [[10.264, 2.8, 5.652], [2.263, 7.018, 7.196], [5.035, 3.726, 13.628], [7.933, 8.536, 11.696], [3.393, 7.058, 11.229], [3.798, 2.827, 8.441], [10.419, 5.594, 7.691], [8.931, 3.667, 6.16], [3.517, 6.931, 6.193], [1.871, 9.07, 13.982], [5.705, 1.239, 10.615], [3.206, 3.029, 9.953], [8.938, 0.994, 12.491], [4.721, 9.244, 10.753], [2.628, 7.058, 8.776], [5.298, 7.05, 8.017], [6.586, 6.3, 8.609], [8.372, 9.083, 13.152], [7.691, 7.498, 8.674], [8.716, 5.814, 10.39], [1.378, 5.684, 7.013], [9.449, -0.262, 13.47], [6.254, 7.213, 16.506], [9.147, 2.516, 10.188], [0.234, 0.641, 10.892], [4.754, 1.205, 6.5], [3.985, 2.627, 6.836], [7.137, 9.615, 10.84], [0.446, 9.602, 13.272], [5.816, 10.239, 8.47], [1.142, 0.468, 6.282], [1.856, 7.434, 14.364], [9.658, 3.0, 8.722], [3.187, 9.108, 13.013], [2.437, 2.69, 6.288], [3.896, 3.076, 11.461], [10.167, 6.987, 8.468], [7.295, 5.682, 11.154], [2.692, 4.604, 9.915], [9.38, 0.41, 14.954], [7.506, 3.908, 5.374], [2.183, 9.467, 10.775], [5.815, 10.248, 10.106], [3.308, 9.922, 7.592], [0.146, 2.966, 12.434], [5.055, 7.336, 6.43], [1.516, 0.218, 10.04], [9.052, 7.198, 9.574], [6.142, 5.709, 10.037], [7.234, 4.406, 12.059], [9.247, 8.273, 10.756], [3.592, 3.272, 13.09], [1.452, 8.335, 6.688], [1.031, 9.946, 8.688], [2.421, 6.216, 10.169], [2.375, 1.606, 10.026], [5.306, 8.948, 6.206], [0.984, 6.323, 10.873], [7.176, 7.1, 12.028], [5.923, 6.235, 5.564], [10.247, 4.506, 8.874], [1.723, 9.815, 7.267], [6.281, 4.722, 6.135], [6.855, 5.044, 7.625], [4.933, 3.802, 6.207], [8.547, 2.899, 7.543], [9.44, 5.187, 6.47], [0.447, 2.175, 8.137], [0.943, 2.064, 6.567], [4.836, 10.209, 7.164], [3.4, 8.68, 11.438], [9.934, 1.89, 11.492], [3.244, 1.814, 13.753], [9.533, 5.966, 16.21], [0.458, 6.187, 23.829], [0.453, 8.629, 23.89], [9.208, 2.241, 23.468], [2.204, 6.236, 21.87], [3.954, 6.186, 23.827], [2.205, 0.989, 21.886], [2.204, 7.482, 23.459], [7.417, 3.607, 18.562], [5.801, 2.303, 17.937], [9.204, 8.961, 22.077], [5.531, 7.403, 17.993], [5.707, 2.241, 23.468], [3.923, 10.303, 20.279], [5.686, 1.068, 19.667], [1.925, 3.058, 18.876], [2.348, 6.298, 19.694], [5.702, 6.24, 21.87], [0.492, 5.56, 20.128], [0.457, 4.824, 22.352], [2.205, 3.707, 22.071], [7.456, 8.629, 23.892], [0.456, 3.386, 23.887], [7.425, 10.221, 20.239], [9.205, 7.485, 23.461], [2.815, 5.556, 17.668], [7.2, 8.534, 16.507], [7.5, 5.0, 20.198], [5.732, 4.778, 18.304], [6.244, 0.842, 14.79], [9.107, 6.341, 19.712], [3.955, 10.076, 22.368], [9.171, 5.064, 18.112], [9.208, 6.237, 21.873], [9.074, 1.031, 19.814], [7.456, 10.077, 22.371], [5.707, 3.712, 22.073], [7.456, 0.944, 23.845], [2.206, 2.239, 23.468], [0.455, 10.076, 22.369], [9.209, 3.707, 22.069], [7.459, 4.823, 22.35], [0.459, 0.942, 23.845], [3.953, 8.627, 23.889], [3.986, 3.602, 18.191], [3.956, 0.941, 23.844], [4.059, 7.508, 20.065], [3.89, 4.982, 20.149], [1.996, 7.994, 18.703], [4.087, 2.304, 19.813], [5.706, 8.965, 22.081], [7.459, 3.386, 23.883], [5.706, 0.993, 21.886], [5.704, 7.483, 23.459], [9.376, 7.948, 18.561], [7.534, 8.978, 18.469], [5.628, 10.068, 18.272], [3.955, 4.823, 22.352], [2.204, 8.962, 22.078], [7.318, 2.231, 19.992], [9.206, 0.988, 21.887], [9.639, 2.832, 19.348], [7.454, 6.189, 23.823], [0.535, 1.666, 16.863], [2.338, 1.233, 19.76], [1.987, 10.123, 15.2], [0.481, 0.207, 20.041], [3.955, 3.384, 23.884], [0.238, 3.339, 17.789], [3.895, 8.923, 18.641], [5.669, 6.242, 19.734], [5.195, 6.773, 15.381], [7.775, 3.144, 14.34], [6.729, 5.273, 14.227], [9.182, 5.996, 14.277], [2.495, 6.971, 16.236], [8.465, 2.789, 17.029], [1.15, 2.273, 14.689], [3.428, 2.758, 16.53], [7.41, 6.017, 16.429], [4.173, 0.671, 15.922], [0.527, 5.523, 12.884], [3.523, 8.575, 16.637], [7.3, 7.485, 19.868], [7.855, 1.638, 15.576], [0.283, 4.378, 15.987], [6.468, 2.151, 12.503], [0.517, 9.654, 17.446], [0.493, 7.268, 16.514], [8.812, 0.033, 18.061], [2.675, 0.143, 18.116], [2.365, 4.233, 13.526]]}, "run_times": ["melt and quench of 2 cells with the learned potential PET-MAD, 64 runs (165 atoms): 2,073 to 5,273 s each on 4 vCPUs (AMD EPYC, Intel Xeon).", "r²SCAN relaxation, 128 runs (165 atoms): 131 to 2,076 s each on 16 vCPUs (AMD EPYC, Intel Xeon).", "HSE06 single point, 4 runs (165 atoms): 405 to 463 s each on 16 vCPUs (AMD EPYC)."]}